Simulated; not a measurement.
{"formula": "Ag2CuTaS4", "space_group": "Pmn2_1", "property": "effective masses", "method": {"name": "r²SCAN without spin–orbit coupling or phonons, as the bare bands' conductivity masses, averaged over each edge's carriers at 300 K", "program": "The DFT code and BoltzTraP2 26.3.1", "known_error": "In our tests against HSE06 with spin–orbit coupling, r²SCAN's mean masses were 8% off for the electrons of 12 semiconductors and 13% off for the holes of nine, which were mostly too light."}, "notes": ["A carrier's mass is the harmonic mean over directions.", "The distance to the next band is the least at one k-point, among the states within 0.1 eV of the edge.", "Coordinates of k are in the reciprocal axes of the conventional cell.", "The remaining notes are on the crystal's structure and ground state.", "r²SCAN puts Cu's and Ag's filled d levels too high, so such a compound's gap is typically 0.6 to 1.1 eV too narrow, and can close."], "values": {"electron_mass_mₑ": 1.2, "electron_masses_by_direction_mₑ": {"along c": 0.65, "along b": 1.4, "along a": 2.9}, "electron_density_of_states_mass_mₑ": 2.1, "effective_density_of_conduction_states_at_300_K_per_cm3": 7.7e+19, "conduction_bottom_at": "zone-boundary point k = (0, 0, 0.5)", "distance_to_the_next_conduction_band_eV": 0.0, "hole_mass_mₑ": 1.4, "hole_masses_by_direction_mₑ": {"along b": 1.1, "along c": 1.4, "along a": 2.5}, "hole_density_of_states_mass_mₑ": 1.4, "effective_density_of_valence_states_at_300_K_per_cm3": 4e+19, "valence_top_at": "zone-boundary point k = (0, 0.5, 0)", "distance_to_the_next_valence_band_eV": 0.28}, "structure": {"cell": {"a": 7.599, "b": 6.883, "c": 6.627}, "sites": [["Ag", "4b", 0.2477, 0.183, 0], ["Cu", "2a", 0, 0.6635, 0.0159], ["Ta", "2a", 0, 0.333, 0.5264], ["S", "2a", 0, 0.3676, 0.1848], ["S", "2a", 0, 0.6333, 0.6731], ["S", "4b", 0.2473, 0.8293, 0.1214]], "relaxed_in": "r²SCAN", "starting_structure": "a calculated one from the Alexandria database"}, "ground_state": {"method": "r²SCAN", "program": "dft", "energy_above_hull_meV_per_atom": 30, "magnetic_order": "none"}, "notes_on_the_results": {"notes": ["Two bands meet at the conduction bottom, to within 5 meV."]}, "run_times": {"this_property": ["r²SCAN single point with band energies, 6 runs (16 atoms, 36 k-points): from 10 s (bands at 36 k-points) to 46 s (bands at 320 k-points) on 16 vCPUs (AMD EPYC), summing to 2.9 min.", "r²SCAN single point with band energies (16 atoms, 36 k-points, bands at 1 k-point): 10 s on 4 vCPUs (AMD EPYC).", "BoltzTraP2, band interpolation and Boltzmann transport (16 atoms, 6 bands, 618 irreducible k-points): 18 s on 4 vCPUs (AMD EPYC).", "Together these used 48 vCPU-minutes."]}}